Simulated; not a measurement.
{"title": "Diffusion of Cr through Nb₂N, by Nb vacancies", "series": ["Cr in conducting nitrides, on a metal's site", "Guests in Nb₂N, on the Nb site"], "method": "Plane-wave PAW DFT in our DFT code, in a neutral periodic cell of the ideal crystal, of fixed size, at 0 K, with no zero-point energy or spin–orbit coupling. The learned potential PET-OMat-S 1.0 proposed starting structures, and gives none of the values. r²SCAN relaxed them with quicker settings: a 2×2×2 k-mesh, a smearing of 0.2 eV, coarser grids, larger cores for a host's late metals, and plane waves that fade out around 390 eV. r²SCAN's energies are single points at those structures, on a 6×6×6 mesh (interpolated from a coarser one) with that cutoff at 510 eV and a search for lower electronic and magnetic states, and are extrapolated from a smearing of 0.1 eV to none. PBEsol, RPBE and optB86b-vdW gave single points on the coarse mesh, with spin only where r²SCAN has moments and with those structures stretched to each one's own lattice, and take r²SCAN's correction for the mesh.", "search": "The potential found 23 forms and tried 88 paths between them. r²SCAN then made 20 relaxations, screened the saddles that could matter by single points, and made 9 climbing-image elastic bands, from bent starts. No saddle's vibrations were calculated. The search allows one vacancy, within 5.5 Å of the guest, and at most one host atom on a wrong site, so it leaves out clusters of vacancies. This is diffusion through the perfect lattice, while in a real film grain boundaries are often much faster.", "definitions": "The migration barrier is the highest saddle of the lowest path found on which the guest can travel without end, over the defect's lowest form. The pair has to travel as a whole, so the vacancy must also get round the guest, or leave it and come back. A binding energy is positive where the two attract. The activation energies are the highest saddle over the lone guest on its site, with and without the cost of making the vacancy, and hold at low temperature while few guests are paired. But where a vacancy costs less than the binding energy, most guests on these sites are paired in equilibrium, so the one with equilibrium vacancies counts from the pair, and equals the migration barrier. Clusters aren't allowed for. A guest that prefers another sort of site has to pay that difference too. A removed host atom goes to a reservoir at either of two limits. Each is where the host meets that pure element (body-centred cubic Nb; N₂ gas) or, if that comes first, where the other element's vacancies cost nothing. Each method has its own limits, which are named as in r²SCAN. These are outer bounds, which ignore antisites, the host's other compounds and any that the guest would form. A relaxation volume is by how much the defect would swell the crystal at a fixed shape (which the bulk modulus also assumes), and directions are on the conventional cell's three axes.", "known_errors": "Against measurements, the main method's activation energies with equilibrium vacancies, taken at a pure element's chemical potential or midway between the two and not at these records' narrower limits, were 51% off on average (2.25 eV, and at worst 101% too high, for Mo in MoSi₂) for 10 cases in TiC, ZrC, NbC, NiAl, MoSi₂, TiSi₂, CoSi₂ and TiN, and 9 were too high. That misses our mark for the values. The other functionals erred alike. The cell's size and the search's limits explain a part. The rest, which wasn't tested, is probably that real samples are off stoichiometry, and diffuse by clusters of defects or along boundaries. So diffusion in a real film may be many decades faster. The barrier wasn't checked apart from the other terms. In tests, a final mesh 1.6 times as dense moved 9 barriers by 0.01 eV on average (0.4% of their size, and 0.03 eV at most), and 21 vacancies' formation energies by 0.03 eV on average (1.4% of their size, and 0.13 eV at most). Cells of twice the size moved 14 barriers by 0.09 eV on average (3.0% of their size, and 0.39 eV at most), and 12 vacancies' formation energies by 0.07 eV on average (2.3% of their size, and 0.29 eV at most). VASP in our DFT code's place moved 7 barriers by 0.01 eV on average (0.3% of their size, and 0.02 eV at most), and 4 vacancies' formation energies by 0.01 eV on average (0.3% of their size, and 0.02 eV at most). The search can miss a lower path or form. Of 53 routes that a test searched again, twice as hard and with other potentials, 4 ended with a saddle or a resting form over 0.1 eV lower, and 2 with one that much higher, by up to 23% of the barrier. Binding energies are less sure in proportion. The denser mesh moved 7 of them by 0.03 eV on average (9% of their size, and 0.06 eV at most), and the larger cells moved 10 by 0.04 eV (10%, and 0.14 eV at most).", "host": {"name": "Nb₂N", "structure": "ε-Fe₂N type, a hexagonal metal with half its octahedral holes filled", "space_group": "P-31m (162)", "r²SCAN lattice constants, Å": [5.304, 5.304, 4.977], "r²SCAN bulk modulus, GPa": 270, "supercell": "108 sites, at least 11.72 Å from their images", "formation energy, eV per atom": {"r²SCAN": -1.05, "PBEsol": -1.07, "RPBE": -0.81, "optB86b-vdW": -1.05}, "r²SCAN mean Bader charges, e": {"Nb": 0.89, "N": -1.78}, "r²SCAN chemical potentials, in eV from the pure elements'": {"Nb-rich": {"Nb": 0.0, "N": -3.15}, "N-rich": {"Nb": -1.58, "N": 0.0}}}, "values": {"migration barrier, eV": {"r²SCAN": 2.8, "PBEsol": 3.17, "RPBE": 2.67, "optB86b-vdW": 2.96}, "vacancy's formation energy, eV": {"against pure Nb": {"r²SCAN": 2.93, "PBEsol": 3.18, "RPBE": 2.66, "optB86b-vdW": 3.1}, "Nb-rich": {"r²SCAN": 2.93, "PBEsol": 3.18, "RPBE": 2.66, "optB86b-vdW": 3.1}, "N-rich": {"r²SCAN": 1.35, "PBEsol": 1.58, "RPBE": 1.44, "optB86b-vdW": 1.52}}, "activation energy with equilibrium vacancies, eV": {"Nb-rich": {"r²SCAN": 5.48, "PBEsol": 6.05, "RPBE": 5.05, "optB86b-vdW": 5.76}, "N-rich": {"r²SCAN": 3.9, "PBEsol": 4.44, "RPBE": 3.83, "optB86b-vdW": 4.19}}, "binding energy of the lowest pair, eV": {"r²SCAN": 0.25, "PBEsol": 0.31, "RPBE": 0.27, "optB86b-vdW": 0.29}, "activation energy at a fixed concentration of vacancies, eV": {"r²SCAN": 2.55, "PBEsol": 2.87, "RPBE": 2.39, "optB86b-vdW": 2.67}, "r²SCAN binding energy of a pair 5.3 Å apart, partly with the quicker settings, eV": 0.01, "the path's highest hop that moves the guest": {"in which": "the guest moves 3.36 Å", "its top over the lowest pair, eV": {"r²SCAN": 2.61, "PBEsol": 3.17, "RPBE": 2.67, "optB86b-vdW": 2.96}}, "directions": "That barrier is for travel within the (0 0 1) plane or any equivalent. A vacancy that goes further than 5.5 Å from the guest wasn't tried, and might open more directions at that barrier.", "migration barrier in all three dimensions (an upper bound), eV": {"r²SCAN": 3.52, "PBEsol": 3.28, "RPBE": 3.23, "optB86b-vdW": 3.2}, "agreement": "r²SCAN, PBEsol, RPBE and optB86b-vdW put the migration barrier from 2.67 to 3.17 eV, a spread of 18% of r²SCAN's value."}, "rates": {"about": "Each is log₁₀ of a rate in s⁻¹, as ν exp(−E/kT) with that functional's energy. ν is 4 THz, the frequency in a sine-shaped well of the limiting hop's r²SCAN height, length and mass. That leaves out the entropy and the number of equivalent hops, which can add two or more decades, and an error of 0.1 eV is 0.75 decades at 400 °C.", "one pair's passages over the highest saddle": {"100 °C": {"r²SCAN": -25.2, "PBEsol": -30.2, "RPBE": -23.4, "optB86b-vdW": -27.3}, "400 °C": {"r²SCAN": -8.3, "PBEsol": -11.2, "RPBE": -7.4, "optB86b-vdW": -9.5}, "800 °C": {"r²SCAN": -0.5, "PBEsol": -2.3, "RPBE": 0.1, "optB86b-vdW": -1.3}}}, "the lowest form, in r²SCAN": {"form": "The guest is on a site of Nb, 0.16 Å from its centre. Empty site: Nb (3.2 Å from the guest).", "guest's nearest atoms' distances, Å": {"N": [2.07, 2.07, 2.07]}, "guest's Bader charge, e": 0.67, "guest's Bader volume, Å³": 13.6, "guest's moment, μB": 2.45, "relaxation volume, Å³": -7.6, "guest's moment in the other methods, μB": {"PBEsol": 1.1, "RPBE": 1.8, "optB86b-vdW": 1.37}, "atoms around the guest (x y z from it, Å)": "N -0.79 1.36 1.35; N -0.82 -1.56 -1.08; N 1.76 -0.07 -1.08; Nb -1.72 -0.08 -2.38; Nb 0.93 1.45 -2.38; Nb 0.05 2.95 0.14; Nb -2.58 1.43 0.14; Nb 0.92 -1.59 -2.35; Nb -2.57 -1.60 0.14; Nb 2.67 1.42 0.14; Nb 0.06 -3.10 0.19; Nb 2.65 -1.60 0.19; Nb 0.96 1.40 2.61; Nb -1.69 -0.14 2.61"}, "the highest saddle, in r²SCAN": {"on a hop in which": "an atom of Nb moves 2.98 Å", "that atom's nearest atoms' distances, Å": {"N": [2.06, 2.33, 2.61], "Cr": [2.5], "Nb": [2.66]}, "guest's nearest atoms' distances, Å": {"N": [2.03, 2.03, 2.08], "Nb": [2.5]}, "guest's Bader charge, e": 0.51, "guest's Bader volume, Å³": 12.0, "guest's moment, μB": 1.52, "relaxation volume, Å³": -6.8, "guest's moment in the other methods, μB": {"PBEsol": 0.0, "RPBE": 0.0, "optB86b-vdW": 0.0}, "atoms around the guest (x y z from it, Å)": "N -0.81 -1.57 -0.98; N 1.76 -0.08 -1.01; N -0.76 1.28 1.45; Nb 0.80 -0.19 2.36; Nb -1.72 -0.08 -2.27; Nb 0.95 1.46 -2.28; Nb 0.10 2.89 0.33; Nb 0.93 -1.61 -2.25; Nb -2.57 1.41 0.23; Nb 2.68 1.39 0.23; Nb -2.57 -1.62 0.23; Nb 2.64 -1.61 0.28; Nb 0.07 -3.09 0.30; Nb -1.84 -0.09 2.68"}, "path": {"about": "Energies here are r²SCAN's with the quicker settings, over form A, which is the lowest with the final ones. These hops can be repeated without end, and each round advances the guest by 2.65 Å along [1 1 0] on average.", "forms": {"A": {"energy, eV": 0.0, "form": "The guest is on a site of Nb, 0.16 Å from its centre. Empty site: Nb (3.2 Å from the guest)."}, "B": {"energy, eV": 0.37, "form": "The guest is on a site of Nb, 0.07 Å from its centre. Empty site: Nb (3.0 Å from the guest)."}}, "hops": [{"from": "A", "to": "A", "in which": "the guest moves 3.36 Å", "top, eV": 2.58}, {"from": "A", "to": "B", "in which": "an atom of Nb moves 2.98 Å", "top, eV": 2.77}, {"from": "B", "to": "B", "in which": "the guest moves 3.0 Å", "top, eV": 1.64}, {"from": "B", "to": "A", "in which": "an atom of Nb moves 2.98 Å", "top, eV": 2.77}]}, "run_times": ["r²SCAN relaxation of the perfect supercell, in our DFT code (108 atoms): 61 s on 16 vCPUs (AMD EPYC).", "r²SCAN single points at the full cutoff, on the fine mesh with a search for lower electronic states, and on the coarse mesh, in our DFT code, 2 runs (107 to 108 atoms): 606 to 679 s each on 16 vCPUs (AMD EPYC).", "single points in PBEsol, RPBE, optB86b-vdW, in our DFT code, 2 runs (107 to 108 atoms): 134 to 146 s each on 8 vCPUs (AMD EPYC).", "relaxations of a reference crystal or molecule in each functional, in our DFT code, 8 runs (1 to 9 atoms): 7 to 87 s each on 8 vCPUs (AMD EPYC).", "a search for forms and paths with the learned potential PET-OMat-S 1.0, which only proposes structures (107 atoms): 635 s on 8 vCPUs (AMD EPYC).", "a stretch of the search for the lowest path, which is many r²SCAN relaxations and elastic bands, in our DFT code (107 atoms): 421 s on one H100.", "r²SCAN single points at the full cutoff, on the fine mesh with a search for lower electronic states, and on the coarse mesh, in our DFT code, 6 runs (107 to 108 atoms): 30 to 38 s each on one H100.", "single points in PBEsol, RPBE, optB86b-vdW, in our DFT code, 2 runs (107 to 108 atoms): 28 to 127 s each on one H100.", "a search for single sites' forms with the learned potential PET-OMat-S 1.0, which only proposes structures, 2 runs (107 to 108 atoms): 70 to 229 s each on 4 vCPUs (AMD EPYC, Intel Xeon).", "r²SCAN relaxations of one site, in our DFT code, 2 runs (107 to 108 atoms): 386 to 442 s each on 8 vCPUs (AMD EPYC, AMD EPYC 9755)."]}